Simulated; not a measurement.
{"formula": "Lu4Al2O9", "space_group": "P2_1/c", "property": "elastic stiffness", "method": {"name": "r²SCAN, from the stresses under strains of about 1% with the atoms relaxed, at 0 K", "program": "dft", "known_error": "In our tests of r²SCAN on semiconductors and insulators without moments, the bulk modulus was typically 6% from the measured one (167 crystals), and the shear modulus 4%, mostly too high (57)."}, "notes": ["The constants are the independent ones, in Voigt's notation, with x along a and y in the plane of a and b.", "The first three moduli are a polycrystal's, as Hill's means of Reuss's and Voigt's bounds, and they give the sound speeds and the Debye temperature. The hydrostatic bulk modulus is a single crystal's, in the limit of zero pressure. The minimum conductivity is Cahill's estimate of what vibrations alone would carry in the same solid fully disordered, at high temperature, and isn't the crystal's.", "An elastically stable crystal can still have unstable vibrations.", "The remaining notes are on the crystal's structure and ground state.", "The gap in r²SCAN is typically 20 to 30% too narrow, by our tests."], "values": {"bulk_modulus_GPa": 151, "shear_modulus_GPa": 75.8, "young_modulus_GPa": 195, "poisson_ratio": 0.29, "elastically_stable": true, "elastic_constants_GPa": {"C11": 249, "C12": 87.9, "C13": 102, "C22": 272, "C23": 109, "C33": 247, "C44": 72.9, "C55": 76.1, "C66": 75.8, "C15": 10.5, "C25": -3.4, "C35": 5.6, "C46": 4.0}, "density_g_per_cm3": 7.7, "hydrostatic_bulk_modulus_GPa": 151, "bulk_modulus_bounds_GPa": [151, 152], "shear_modulus_bounds_GPa": [75.4, 76.2], "universal_anisotropy_index": 0.05, "bulk_over_shear_modulus": 2.0, "young_moduli_along_x_y_z_GPa": [197, 214, 183], "linear_compressibilities_along_x_y_z_per_TPa": [2.43, 2.02, 2.17], "longitudinal_sound_speed_km_per_s": 5.72, "transverse_sound_speed_km_per_s": 3.14, "mean_sound_speed_km_per_s": 3.5, "debye_temperature_K": 444, "minimum_lattice_thermal_conductivity_W_per_m_K": 1.2}, "structure": {"cell": {"a": 7.185, "b": 10.267, "c": 11.034, "beta": 107.99}, "sites": [["Lu", "4e", 0.0216, 0.1012, 0.3037], ["Lu", "4e", 0.1598, 0.6208, 0.5816], ["Lu", "4e", 0.343, 0.1283, 0.9418], ["Lu", "4e", 0.4783, 0.6151, 0.2163], ["Al", "4e", 0.2147, 0.1728, 0.6272], ["Al", "4e", 0.3447, 0.67, 0.8895], ["O", "4e", 0.0706, 0.2333, 0.4812], ["O", "4e", 0.0781, 0.5079, 0.3924], ["O", "4e", 0.2043, 0.748, 0.2531], ["O", "4e", 0.2109, 0.0068, 0.6499], ["O", "4e", 0.2307, 0.2466, 0.2707], ["O", "4e", 0.3096, 0.5059, 0.849], ["O", "4e", 0.364, 0.7327, 0.0404], ["O", "4e", 0.4338, 0.2382, 0.6159], ["O", "4e", 0.437, 0.5071, 0.6102]], "relaxed_in": "r²SCAN", "starting_structure": "a calculated one from the Materials Project"}, "ground_state": {"method": "r²SCAN", "program": "dft", "energy_above_hull_meV_per_atom": 41, "magnetic_order": "none"}, "run_times": {"this_property": ["r²SCAN relaxation in a fixed cell for the elastic constants, 5 runs (60 atoms, 24 k-points): from 86 s (3 steps) to 3.2 min (4 steps) on 4 vCPUs, summing to 11 min.", "r²SCAN relaxation in a fixed cell for the elastic constants, 3 runs (60 atoms, 24 k-points, 5 steps): 49 s to 1.7 min each on 16 vCPUs, summing to 3.5 min.", "r²SCAN relaxation in a fixed cell for the elastic constants (60 atoms, 24 k-points, 4 steps): 5 s on one H100 GPU.", "Together these used 1.7 vCPU-hours and 5 s of an H100."]}}